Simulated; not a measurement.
{"formula": "Pt3Al", "space_group": "I4/mcm", "property": "surface energy and work function", "of": {"face": "(1 1 0)", "termination": "half a plane of Pt, with Pt at 0.32 Å beneath it as cut"}, "method": {"name": "r²SCAN on a slab", "program": "dft", "known_error": "In our r²SCAN tests, work functions were 0.2 eV too low on average and up to 0.7 (37 faces of 16 crystals), and five elements' mean surface energies within 21% of measurement; compounds' are untested."}, "notes": ["The surface stress is rough: in our test on one face of a metal, it went from 0.8 to 1.9 N/m with the mesh and the thickness.", "The cut leaves half of one plane on each side, and a face that ends in a whole plane can have very different values.", "The cut breaks 39.3 Pt–Pt (2.77 to 2.78 Å) and 26.2 Pt–Al (2.73 to 2.99 Å) bonds per nm², for the two new faces together.", "The slab is bare and stoichiometric. A learned potential (PET-OMat) chose its cut and starting positions, from which r²SCAN relaxed it. A reconstruction may have been missed, and no other thickness was tried.", "The values leave out spin–orbit coupling."], "structure": {"cell": {"a": 5.469, "c": 7.894}, "sites": [["Pt", "4a", 0, 0, 0.25], ["Pt", "8h", 0.209, 0.709, 0], ["Al", "4b", 0, 0.5, 0.25]], "relaxed_in": "r²SCAN", "starting_structure": "a calculated one from the Materials Project", "slab": {"atoms": 24, "thickness_A": 11.6, "surface_cell": {"a": 5.53, "b": 5.53, "gamma": 91.2}}}, "values": {"surface_energy_J_per_m2": 2.15, "work_function_eV": 5.07, "tensile_surface_stress_averaged_over_directions_N_per_m": 1.5, "outer_atoms_move_out_from_slab_middle_A": {"Pt": -0.28}}, "ground_state": {"method": "r²SCAN", "program": "dft", "energy_above_hull_meV_per_atom": 0, "magnetic_order": "none"}, "notes_on_the_results": {"notes": ["Another cut of this face gives 2.11 J/m², as the mean of its two sides."]}, "run_times": {"this_property": ["The learned potential PET-OMat, first guess at the structure, which DFT may not use (8 atoms): 8 s on 4 vCPUs (Intel Xeon).", "The learned potential PET-OMat, screening and relaxations of candidate slabs, 3 runs (at most 112 atoms): from 24 s (1 face) to 2.3 min (12 faces) on 16 vCPUs, summing to 3.4 min.", "r²SCAN relaxation in a fixed cell, 5 runs (24 atoms, 49 k-points, cell with vacuum): from 55 s (5 steps) to 2.5 min (7 steps) on 16 vCPUs (AMD EPYC), summing to 8.1 min.", "r²SCAN single point, 5 runs (24 atoms, 100 k-points, cell with vacuum): 19 to 63 s each on 16 vCPUs, summing to 3.4 min.", "r²SCAN single point, 3 runs (8 atoms): from 96 s (1,700 k-points) to 2.5 min (1,500 k-points) on 4 vCPUs (Intel Xeon), summing to 6.1 min.", "Together these used 4.4 vCPU-hours.", "These runs were for 5 cuts of its faces together."]}}